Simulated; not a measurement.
{"formula": "SnPO3F", "space_group": "P2_1/c", "property": "point defect", "of": {"defect": "F on O's site", "site": ["O", "4e", 0.2401, 0.5752, 0.9829]}, "method": {"name": "DD-RSH-CAM supercell at one k-point, with the atoms held where r²SCAN+rVV10 left them after a search in PBEsol, and corrected for its size", "program": "VASP 6.6.1, with our DFT code for the band gap and the permittivities, and pydefect 0.10.1 for the correction", "known_error": "This sort of defect wasn't checked systematically, but donors' levels deeper than 0.1 eV were 0.4 eV from measured ones on average, and anion vacancies' 0.2 eV."}, "notes": ["Charges from +1 to −1 were calculated, in a supercell of 96 atoms whose images lie 10.3 Å apart. There, at one mean-value k-point, away from Γ, VASP relaxed 13 defect structures with PBEsol, and then, with r²SCAN+rVV10, the best at each charge that the defect held. A relaxation stops, often at its first step in the second functional, once it is predicted to gain under 4 meV more in the first or 8 meV in the second, and that gain is counted. One that runs out of steps may have up to 50 meV left. The size correction (after Kumagai and Oba) uses a static permittivity of 7.8 to 8.9 by axis. Of three sites it is on the one that is lowest at a charge of +1, by 0.10 and 0.36 eV in PBEsol. Its other charges were started only there, and on another site its levels may differ.", "VASP then ran DD-RSH-CAM on four of the defect's structures and on the perfect cell, with the atoms held. Those are the states that were stable in r²SCAN or might become so, and the hybrid hasn't tested any other charge. The valence-band top is the perfect cell's highest level, moved by r²SCAN's step from its k-point to the true top, and the gap of 5.9 eV is DD-RSH-CAM's by our DFT code. These values leave out spin–orbit coupling, which narrows the ground state's gap by 0.02 eV. DD-RSH-CAM's share of exact exchange falls from 100% at short range to 32% at long range, which is the inverse of the crystal's electronic permittivity, and is half way between at 0.4 Å.", "Only the nearest neighbours are listed, so longer bonds may be left out.", "In our tests on nine oxides of Zn, Cd or main-group metals, DD-RSH-CAM's gap was always wider than the measured one, by 0.7 eV on average. So this gap may be too wide, and levels may lie nearer one edge or both than is given.", "The remaining notes are on the crystal's structure and ground state.", "The gap in r²SCAN+rVV10 is typically 20 to 30% too narrow, by our tests."], "caution": "Some of these results are doubtful; see the notes after them.", "structure": {"cell": {"a": 4.623, "b": 12.443, "c": 6.099, "beta": 98.1}, "sites": [["Sn", "4e", 0.0289, 0.1249, 0.2655], ["P", "4e", 0.4029, 0.6483, 0.8419], ["O", "4e", 0.2132, 0.7302, 0.7071], ["O", "4e", 0.2401, 0.5752, 0.9829], ["O", "4e", 0.3138, 0.1948, 0.5387], ["F", "4e", 0.4998, 0.5718, 0.6614]], "relaxed_in": "r²SCAN+rVV10", "starting_structure": "a calculated one from the Materials Project"}, "values": {"host_band_gap_eV": 5.89, "stable_charges": [1, -1], "transition_levels": [{"charges": "+1/-1", "above_valence_band_eV": 3.84, "below_conduction_band_eV": 2.04}]}, "ground_state": {"method": "r²SCAN+rVV10", "program": "our DFT code", "energy_above_hull_meV_per_atom": 0, "magnetic_order": "none"}, "notes_on_the_results": {"notes": ["As the Fermi level rises through the gap, the defect's charge goes from +1 to −1. (+1/−1) lies 3.84 eV above the valence-band top and 2.04 eV below the conduction-band bottom. It takes more than one electron at once (negative U), and there the charge 0 lies 0.93 eV higher.", "Counting from the valence-band top, the study from r²SCAN+rVV10's energies, in HSE06's gap of 4.5 eV, has (+1/−1) at 2.72 eV. That puts (+1/−1) 1.74 eV below HSE06's conduction-band bottom.", "At a charge of +1, it has 1 P at 1.56 Å, where O had 1 P at 1.52 Å. At a charge of −1, it has 2 Sn at 2.10 to 2.28 Å, where O had 1 P at 1.52 Å and 1 Sn at 2.20 Å (of which 1 P is now 3.19 Å away), and lies 0.6 Å off the site, and one P atom has moved 1.1 Å away from the defect's site.", "At a charge of +1, DD-RSH-CAM leaves a force of 1.6 eV/Å, net of any in the perfect cell, on an atom, so that state might gain up to some tenths of an eV by relaxing."]}, "run_times": {"this_property": ["Our DFT code, r²SCAN DFPT permittivity and Born charges with their ground state (24 atoms, 24 k-points, further k-points of its own for the field's response): 15 s on 16 vCPUs (AMD EPYC).", "Our DFT code, RPA@r²SCAN dielectric matrix at one q-point with its ground state (24 atoms, 3 k-points, 1,449 empty bands, 150 eV screening cutoff): 50 s on 16 vCPUs (AMD EPYC).", "Our DFT code, DD-RSH-CAM single point (24 atoms, 18 k-points): 1.8 min on 16 vCPUs (AMD EPYC).", "Our DFT code, DD-RSH-CAM's screened stand-in single point with band energies (24 atoms, 18 k-points, bands at 1 k-point): 86 s on 16 vCPUs (AMD EPYC).", "Our DFT code, r²SCAN single point (24 atoms, 24 k-points): 14 s on 4 vCPUs (AMD EPYC).", "Our DFT code, r²SCAN single point (24 atoms, 112 k-points): 11 s on 16 vCPUs (AMD EPYC).", "Our DFT code, r²SCAN single point with band energies, 3 runs (24 atoms): from 7 s (24 k-points, bands at 24 k-points) to 13 s (56 k-points, bands at 4 k-points) on 16 vCPUs (AMD EPYC), summing to 33 s.", "Our DFT code, HSE06 single point with band energies (24 atoms, 18 k-points, bands at 1 k-point): 2.1 min on 16 vCPUs (AMD EPYC).", "Our DFT code, r²SCAN DFPT Γ-point phonons, permittivity and Born charges with their ground state (24 atoms, 24 k-points, further k-points of its own for the field's response): 65 s on 16 vCPUs (AMD EPYC).", "pydefect, finite-size charge corrections, 18 runs: 2 to 3 s each on 4 vCPUs (AMD EPYC), summing to 51 s.", "Its runs, timed or not, include those on the perfect crystal, and the semilocal search for the defect's structures."]}}